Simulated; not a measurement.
{"formula": "C19H16N2OS", "space_group": "P1", "property": "effective masses", "method": {"name": "r²SCAN+rVV10 without spin–orbit coupling or phonons, as the bare bands' conductivity masses, averaged over each edge's carriers at 300 K", "program": "The DFT code and BoltzTraP2 26.3.1"}, "notes": ["A carrier's mass is the harmonic mean over directions.", "The distance to the next band is the least at one k-point, among the states within 0.1 eV of the edge.", "A density-of-states mass gives the effective density of states at 300 K, and can lie under the conductivity mass where a band isn't parabolic.", "Values are capped at 50 mₑ. A heavier mass is only rough, and the interpolation's noise can make it far too light.", "Coordinates of k are in the reciprocal axes of the conventional cell.", "The remaining notes are on the crystal's structure and ground state.", "In a crystal of molecules, the gap in r²SCAN+rVV10 was typically 35 to 45% narrower than by G₀W₀ in our tests."], "caution": "Some of these results are doubtful; see the notes after them.", "structure": {"cell": {"a": 4.389, "b": 6.881, "c": 12.756, "alpha": 76.65, "beta": 87.67, "gamma": 85.85}, "sites": [["C", "1a", 0, 0, 0], ["C", "1a", 0.002, 0.238, 0.3586], ["C", "1a", 0.1258, 0.6887, 0.945], ["C", "1a", 0.151, 0.8077, 0.0219], ["C", "1a", 0.2776, 0.496, 0.963], ["C", "1a", 0.3244, 0.7298, 0.1148], ["C", "1a", 0.4447, 0.425, 0.0542], ["C", "1a", 0.4684, 0.5419, 0.1308], ["C", "1a", 0.4999, 0.7127, 0.4285], ["C", "1a", 0.513, 0.6737, 0.5519], ["C", "1a", 0.5353, 0.8848, 0.5731], ["C", "1a", 0.6356, 0.9963, 0.7381], ["C", "1a", 0.6772, 0.896, 0.3902], ["C", "1a", 0.7048, 0.9932, 0.4736], ["C", "1a", 0.8106, 0.9713, 0.2898], ["C", "1a", 0.8155, 0.9339, 0.839], ["C", "1a", 0.8311, 0.0637, 0.9093], ["C", "1a", 0.8664, 0.1637, 0.4592], ["C", "1a", 0.9732, 0.1428, 0.2746], ["H", "1a", 0.0231, 0.097, 0.0548], ["H", "1a", 0.0829, 0.2029, 0.1974], ["H", "1a", 0.1338, 0.3693, 0.346], ["H", "1a", 0.258, 0.4089, 0.9029], ["H", "1a", 0.2619, 0.743, 0.4035], ["H", "1a", 0.3404, 0.8209, 0.1732], ["H", "1a", 0.3071, 0.9588, 0.5774], ["H", "1a", 0.3124, 0.6018, 0.5919], ["H", "1a", 0.5599, 0.2767, 0.0687], ["H", "1a", 0.5947, 0.5824, 0.3999], ["H", "1a", 0.6016, 0.4815, 0.2021], ["H", "1a", 0.7209, 0.4311, 0.6349], ["H", "1a", 0.715, 0.2111, 0.8884], ["H", "1a", 0.7953, 0.895, 0.2247], ["H", "1a", 0.8255, 0.7483, 0.7002], ["H", "1a", 0.8924, 0.2369, 0.5246], ["O", "1a", 0.7849, 0.5567, 0.5895], ["N", "1a", 0.6814, 0.8716, 0.6736], ["N", "1a", 0.9594, 0.7548, 0.8552], ["S", "1a", 0.3965, 0.2024, 0.7127]], "relaxed_in": "r²SCAN+rVV10", "starting_structure": "a measured one from the Crystallography Open Database"}, "values": {"electron_mass_mₑ": 4.0, "electron_masses_by_direction_mₑ": {"along a": 1.5, "normal to the ac plane": 21, "at 2° from c": "over 50"}, "electron_density_of_states_mass_mₑ": 4.7, "effective_density_of_conduction_states_at_300_K_per_cm3": 2.6e+20, "conduction_bottom_at": "zone-boundary point k = (0, 0, 0.5)", "distance_to_the_next_conduction_band_eV": 0.98, "hole_mass_mₑ": 22, "hole_masses_by_direction_mₑ": {"at 8° from [1−10]": 8.4, "at 21° from a": "over 50", "normal to the ab plane": "over 50"}, "hole_density_of_states_mass_mₑ": 15, "effective_density_of_valence_states_at_300_K_per_cm3": 1.5e+21, "valence_top_at": "zone-boundary point k = (0, 0.5, 0)", "distance_to_the_next_valence_band_eV": 0.29}, "ground_state": {"method": "r²SCAN+rVV10", "program": "dft", "energy_above_hull_meV_per_atom": 185, "magnetic_order": "none"}, "notes_on_the_results": {"notes": ["Electrons, whose edge lies at the zone-boundary point k = (0, 0, 0.5): 1.47 mₑ along a, 20.9 normal to the ac plane and 56 at 2° from c, with a harmonic mean of 4.03. Their density-of-states mass, with all bands and valleys, is 4.71 mₑ. At the edge's own wavevector, the next band lies 1.13 eV higher. Among the states within 0.1 eV of the edge, that vertical distance falls to about 0.98 eV.", "Holes, whose edge lies at the zone-boundary point k = (0, 0.5, 0): 8.40 mₑ at 8° from [1−10], 60 at 21° from a and 390 normal to the ab plane, with a harmonic mean of 21.7. Their density-of-states mass, with all bands and valleys, is 15.0 mₑ. At the edge's own wavevector, the next band lies 0.50 eV lower. Among the states within 0.1 eV of the edge, that vertical distance falls to about 0.29 eV.", "HSE06 puts the valence top at zone-boundary point k = (0.5, 0, 0.5), so the holes' masses may differ from these."], "on_the_method": {"known_error": "We have no test on crystals of molecules or on bands as narrow as its electrons' and holes', whose masses depend strongly on the functional, and whose real carriers often hop as small polarons."}}, "run_times": {"this_property": ["r²SCAN+rVV10 single point with band energies, 5 runs (39 atoms, 30 k-points): from 18 s (bands at 86 k-points) to 36 s (bands at 320 k-points) on 16 vCPUs (AMD EPYC), summing to 2.2 min.", "BoltzTraP2, band interpolation and Boltzmann transport (39 atoms, 4 bands, 436 irreducible k-points): 8 s on 4 vCPUs (AMD EPYC).", "Together these used 36 vCPU-minutes."]}}